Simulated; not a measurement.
{"formula": "TiTaW6", "space_group": "P4/mmm", "property": "electric field gradients and quadrupole couplings", "method": {"name": "r²SCAN", "program": "dft", "known_error": "In our tests on 74 crystals, 83 quadrupole couplings of various elements lay typically 10% from the measured ones, and within 25% four times in five, though small ones can be far off."}, "notes": ["The gradients are for atoms at rest. Vzz is the tensor's principal value of largest size. A coupling is the size of eQVzz/h, for the isotope's tabulated quadrupole moment Q (Stone, IAEA, INDC(NDS)-0833, 2021). A site's number counts its element's sites in the structure's order.", "Spin–orbit coupling is left out, which can move the gradients at and beside Ta and W. In our tests it moved some heavy elements' by next to nothing, and Bi's in Bi₂Se₃ by over half.", "We haven't compared a gradient at W1, W2 and W3 with measurement, so the known error doesn't cover it."], "caution": "Some of these results are doubtful; see the notes after them.", "values": {"sites": {"Ti": {"Vzz_1e21_V_per_m2": 0.16, "asymmetry": 0.0, "Vzz_axis": "along c", "isotope": "49Ti", "quadrupole_coupling_size_MHz": 0.978, "highest_NQR_line_MHz": 0.21}, "Ta": {"Vzz_1e21_V_per_m2": -1.11, "asymmetry": 0.0, "isotope": "181Ta", "quadrupole_coupling_size_MHz": 85.1, "highest_NQR_line_MHz": 18.2}, "W1": {"Vzz_1e21_V_per_m2": -0.69, "asymmetry": 0.0}, "W2": {"Vzz_1e21_V_per_m2": 0.81, "asymmetry": 0.0}, "W3": {"Vzz_1e21_V_per_m2": -3.43, "asymmetry": 0.89}}}, "structure": {"cell": {"a": 4.492, "c": 6.359}, "sites": [["Ti", "1a", 0, 0, 0], ["Ta", "1d", 0.5, 0.5, 0.5], ["W", "1b", 0, 0, 0.5], ["W", "1c", 0.5, 0.5, 0], ["W", "4i", 0, 0.5, 0.2486]], "relaxed_in": "r²SCAN", "starting_structure": "a calculated one from the Open Quantum Materials Database"}, "ground_state": {"method": "r²SCAN", "program": "dft", "energy_above_hull_meV_per_atom": 28, "magnetic_order": "none"}, "notes_on_the_results": {"notes": ["At Ta, W1, W2 and W3, a coarser mesh of k-points may change the gradient by up to a quarter, or by 0.04 × 10²¹ V/m² where it is small.", "Where the asymmetry is near 1, Vzz's sign and axis say little."]}, "run_times": {"this_property": ["r²SCAN single point with electric field gradients (8 atoms, 2,916 k-points): 14 s on 16 vCPUs (AMD EPYC).", "r²SCAN single point with electric field gradients (8 atoms, 1,372 k-points): 18 s on 4 vCPUs (AMD EPYC).", "Together these used 4.9 vCPU-minutes."]}}